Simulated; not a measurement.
{"fragment": "cyclo[C(C(CH2)2)CH(O)CHC(CH)CHCH]", "formula": "C10H9O", "face": "Ru(0001)", "about": "Part of a network of reactions for the thermal atomic layer deposition of Ru on itself. The slab was cut from the crystal at rev-vdW-DF2's lattice (a = 2.711, c = 4.276 Å), and is 6.4 Å thick, with its lowest 50% of atoms held. In rev-vdW-DF2's tests of this slab with Cl, CO and an adatom, a finer k-mesh than the energies' moved an energy of adsorption by up to 0.01 eV (0.5%), a wider cell (where the site was the same) by 0.01 eV (0.6%), and more held layers by 0.07 eV (3.3%), where the percentages are of those energies' mean size.", "method": "Plane-wave PAW DFT. rev-vdW-DF2 made the structures and vibrations, from starts that learned potentials proposed, and r²SCAN+rVV10, optB88-vdW and RPBE are single points on those structures. optB88-vdW is close kin to rev-vdW-DF2, so their agreement shows little, and RPBE has no dispersion, so it binds large fragments too weakly. A star marks what is adsorbed. Each fragment is alone in its cell on a clean face, where a film that grows is crowded and rough. Energies are electronic, with no zero-point energy unless they say so. The slab is Ru100, with its lowest 50 atoms held, in a cell of 1.59 nm² by 22.5 Å, with a dipole correction. Its k-mesh is 2×2 shifted for structures and 3×3 shifted for energies, which are extrapolated from a Gaussian smearing of 0.2 eV. Each energy had a search for lower electronic states. rev-vdW-DF2's also tested for a magnet, and the other methods have spin only where it found one. Free molecules and solids were relaxed in rev-vdW-DF2 too, in cells and meshes of their own, and each method has one cutoff for them and the slab. Atoms count as bonded within 1.22 times the sum of their covalent radii plus 0.1 Å, and hollows of different stacking aren't told apart. Wavenumbers are with the slab held still, so by the reduced mass the stretch of a bond to one of its atoms is too low, by up to about half where that atom is much the lighter.", "search": "The learned potential PET-MAD relaxed 112 starts, which were made by docking it at random sites. It then tried 96 changes to the lowest. Another learned potential relaxed 144 more starts. DFT relaxed 2 of the proposed structures.", "known_errors": ["Against 9 binding energies of H, O and small molecules on Ru, Rh and Ir, derived from measurements, the mean absolute error was 0.33 eV (29% of the mean size) in rev-vdW-DF2, 0.49 (43%) in r²SCAN+rVV10, 0.33 (29%) in optB88-vdW and 0.29 (25%) in RPBE. In rev-vdW-DF2, all of them were too strong. RPBE's error is mostly that of NH₃ and two alkanes, which it binds too weakly or not at all. In rev-vdW-DF2, 7 differences between them of over 0.2 eV (0.61 on average) were 25% off, and 100% had the right sign. So rev-vdW-DF2 missed our pass mark (0.2 eV and 25%, with differences under 50% off and 85% right in sign). Trends between faces are barely tested. No measured case had a halogen, a precursor or a large ligand, or was on Mo or a compound.", "A random 75 early fragments were searched again, about three times as hard and from another seed. In rev-vdW-DF2 that found a state over 0.1 eV lower (3% of a mean formation energy) in 6 of them, by at most 0.8 eV. The larger ones among them had had about 50 to 65 starts on PET-MAD, where later ones have 112."], "first_starts_that_became_something_else_on_PET-MAD": {"cyclo[C(C(CH2)2)C(O)CHC(CH)CHCH]* + H*": 13, "cyclo[C(C(CH2)2)CH(CHO)C(CH)CHCH]*": 8, "[CH][C]1[CH][CH][C]2([C]([CH2])[CH2])[O][CH]2[CH]1*": 5, "cyclo[C(C(CH2)2)CHCHC(CH)CHCH]* + O*": 4, "others": 23}, "formation_energy_eV": {"reaction": "10 CH4(g) + H2O(g) → cyclo[C(C(CH2)2)CH(O)CHC(CH)CHCH]* + 16.5 H2(g)", "rev-vdW-DF2": 8.09, "r²SCAN+rVV10": 9.07, "optB88-vdW": 8.31, "RPBE": 12.63, "range": "4.54 eV, 48% of their mean size (0.98 eV without RPBE)", "signs": "agree"}, "in_rev-vdW-DF2": {"bonded": "C to 3 Ru; C to 1 Ru (×7); O to 1 Ru", "bonds_to_the_slab_Å": {"C1–Ru(s)": [2.0, 2.23, 2.35], "C3–Ru(s)": [2.16], "C4–Ru(s)": [2.2], "C6–Ru(s)": [2.42], "C8–Ru(s)": [2.15], "C10–Ru(s)": [2.19], "C13–Ru(s)": [2.16], "O18–Ru(s)": [1.98], "C19–Ru(s)": [2.25]}, "own_bonds_Å": {"C1–C3": 1.46, "C3–C4": 1.48, "C4–C6": 1.45, "C6–C8": 1.45, "C8–C9": 1.48, "C9–C10": 1.45, "C9–C13": 1.46, "C8–C16": 1.54, "C16–O18": 1.42, "C3–C19": 1.42, "C16–C19": 1.5}, "bader_charge_e": -1.38, "bader_charges_e": {"C1": -0.39, "C3": -0.06, "C4": -0.11, "C6": -0.11, "C8": -0.12, "C9": -0.06, "C10": -0.17, "C13": -0.16, "C16": 0.55, "O18": -0.96, "C19": -0.11}, "work_function_eV": {"clean": 5.29, "with_it": 4.62}, "d_band_centre_of_the_bonded_atoms_when_clean_eV": -1.46, "largest_move_of_a_slab_atom_Å": 0.13, "wavenumbers_cm-1": "112 122 165 269 286 302 333 345 352 371 402 429 451 470 491 505 529 571 597 604 621 656 668 702 716 728 766 828 846 877 905 923 946 969 985 1006 1041 1072 1090 1163 1189 1229 1247 1255 1279 1297 1346 1359 1403 1412 1433 2565 2813 2984 2991 3000 3017 3037 3059 3086", "poses_and_their_eV_above_it_on_the_structures_mesh": [["C to 3 Ru; C to 1 Ru (×7); O to 1 Ru", 0.0], ["C to 2 Ru; C to 1 Ru (×8); O to 1 Ru", 0.24]], "structure_Å": "C1 0.00 0.00 1.52; H2 0.00 1.03 2.01; C3 0.94 -0.95 2.11; C4 0.70 -2.41 2.15; H5 -0.20 -2.77 2.67; C6 1.88 -3.25 2.14; H7 1.72 -4.30 2.39; C8 3.24 -2.73 2.15; C9 4.39 -3.66 2.16; C10 5.74 -3.15 2.20; H11 5.90 -2.13 2.57; H12 6.49 -3.87 2.56; C13 4.22 -5.11 2.18; H14 3.27 -5.50 2.57; H15 5.08 -5.64 2.61; C16 3.45 -1.28 2.60; H17 3.66 -1.28 3.70; O18 4.54 -0.62 1.98; C19 2.24 -0.43 2.29; H20 2.35 0.62 2.57; Ru(s) -1.20 -0.60 0.03; Ru(s) 1.66 -0.52 0.12; Ru(s) 0.26 1.81 0.04; Ru(s) 0.28 -2.90 0.05; Ru(s) 2.99 -2.91 0.02; Ru(s) 5.74 -2.95 0.02; Ru(s) 4.32 -5.29 0.03; Ru(s) 4.37 -0.55 0.01"}, "run_times": ["a search for a fragment's poses with the learned potential PET-MAD (120 atoms): 1,160 s on 16 vCPUs (AMD EPYC).", "relaxations with a learned potential, and not DFT (120 atoms): 22 s on one shared H100.", "rev-vdW-DF2 relaxation of a slab, 3 runs (100 to 120 atoms): 82 to 317 s each on 16 vCPUs (AMD EPYC).", "rev-vdW-DF2 single point on a slab, with a search for lower electronic states, 3 runs (100 to 120 atoms): 38 to 1,067 s each on 16 vCPUs (AMD EPYC, Intel Xeon).", "r²SCAN+rVV10 single point on a slab, with a search for lower electronic states, 2 runs (100 to 120 atoms): 295 to 506 s each on 16 vCPUs (AMD EPYC).", "optB88-vdW single point on a slab, with a search for lower electronic states, 2 runs (100 to 120 atoms): 97 to 160 s each on 16 vCPUs (AMD EPYC).", "RPBE single point on a slab, with a search for lower electronic states, 2 runs (100 to 120 atoms): 71 to 127 s each on 16 vCPUs (AMD EPYC).", "rev-vdW-DF2 force constants of an adsorbate by finite differences in the DFT code, 4 runs (120 atoms): 1,172 to 1,417 s each on 16 vCPUs (AMD EPYC)."]}